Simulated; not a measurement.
{"series": "Core levels of the products of the adsorption of BCl3 on metals with adsorbed O", "what_changes": "the metal, with its usual cover of O", "about": "These values are gathered from the members' own records, and the series may have further members that aren't given here. A pair of members is compared in the methods that have both. The methods disagree on it if two put it in opposite orders, each by more than any stated margin, and it's otherwise too close to tell if one is within that margin. Signs are counted likewise. A percentage is null where the mean size is within the margin. Agreement between methods doesn't show that they're right.", "quantities": [{"quantity": "B 1s binding energy from the Fermi level, in eV", "methods_and_checks": ["Plane-wave PAW DFT in VASP 6.6.1, as the difference of total energies with and without a core hole, corrected on a surface for the hole's periodic images. Each functional takes the same structure, which r²SCAN+rVV10 in our DFT code relaxed, mostly from a learned potential's proposal. Each element's binding energies are tied to one measured line, so the functionals' agreement on their size shows little, and it's their changes between members that test them. The runs have a frozen core, and on our test molecules r²SCAN's 2p shifts of Al, Si, P and S were on average 6 to 7% larger than all-electron PySCF's, by up to 0.6 eV, and some metals' were off by as large a share or more. A small shift whose initial- and final-state parts nearly cancel can be off by a larger one. A member with unlike atoms of an element gives the sort that its note names. Unless the quantity names an element, that atom can be of another element from one member to the next, as the one that binds comes first. Outside metals each face has its own zero, its vacuum level, so a change of binding energy between faces includes that of their potentials, and spectra wouldn't show it as it stands. Members can differ in their site and coverage, and their own records have the known errors."], "members": [{"member": "Mo(110), with half a layer of O in threefold hollows (2×1)", "note": "1s of B in BCl2, bonded to 2 Cl, and to O of the surface; its sort is unchecked against measurements", "r²SCAN": 192.03, "RPBE": 192.05, "PBEsol": 191.98}, {"member": "Ru(0001), with a quarter layer of O in hcp hollows (2×2)", "note": "1s of B in BCl2, bonded to 2 Cl, and to O of the surface; its sort is unchecked against measurements", "r²SCAN": 191.42, "RPBE": 191.52, "PBEsol": 191.43}], "agreement": {"margin": 0.1, "all methods": {"on_each_member's_sign": {"agree": 2, "disagree": 0}, "on_each_pair's_order": {"agree": 1, "disagree": 0}}, "RPBE against r²SCAN": {"on_each_member's_sign": {"agree": 2, "disagree": 0}, "on_each_pair's_order": {"agree": 1, "disagree": 0}, "mean_difference": 0.06, "mean_absolute_difference_as_percent_of_the_mean_size": 0.0, "mean_absolute_difference_in_changes_between_members_as_percent_of_their_mean_size": 13.1}, "PBEsol against r²SCAN": {"on_each_member's_sign": {"agree": 2, "disagree": 0}, "on_each_pair's_order": {"agree": 1, "disagree": 0}, "mean_difference": -0.02, "mean_absolute_difference_as_percent_of_the_mean_size": 0.0, "mean_absolute_difference_in_changes_between_members_as_percent_of_their_mean_size": 9.8}}}, {"quantity": "shift from free BCl3's B bonded to 3 Cl, in eV", "methods_and_checks": ["Plane-wave PAW DFT in VASP 6.6.1, as the difference of total energies with and without a core hole, corrected on a surface for the hole's periodic images. Each functional takes the same structure, which r²SCAN+rVV10 in our DFT code relaxed, mostly from a learned potential's proposal. Each element's binding energies are tied to one measured line, so the functionals' agreement on their size shows little, and it's their changes between members that test them. The runs have a frozen core, and on our test molecules r²SCAN's 2p shifts of Al, Si, P and S were on average 6 to 7% larger than all-electron PySCF's, by up to 0.6 eV, and some metals' were off by as large a share or more. A small shift whose initial- and final-state parts nearly cancel can be off by a larger one. A member with unlike atoms of an element gives the sort that its note names. Unless the quantity names an element, that atom can be of another element from one member to the next, as the one that binds comes first. Outside metals each face has its own zero, its vacuum level, so a change of binding energy between faces includes that of their potentials, and spectra wouldn't show it as it stands. Members can differ in their site and coverage, and their own records have the known errors."], "members": [{"member": "Mo(110), with half a layer of O in threefold hollows (2×1)", "note": "1s of B in BCl2, bonded to 2 Cl, and to O of the surface; counted from free BCl3's B bonded to 3 Cl; its sort is unchecked against measurements", "r²SCAN": -2.86, "RPBE": -3.03, "PBEsol": -2.85}, {"member": "Ru(0001), with a quarter layer of O in hcp hollows (2×2)", "note": "1s of B in BCl2, bonded to 2 Cl, and to O of the surface; counted from free BCl3's B bonded to 3 Cl; its sort is unchecked against measurements", "r²SCAN": -3.35, "RPBE": -3.44, "PBEsol": -3.25}], "agreement": {"margin": 0.1, "all methods": {"on_each_member's_sign": {"agree": 2, "disagree": 0}, "on_each_pair's_order": {"agree": 1, "disagree": 0}}, "RPBE against r²SCAN": {"on_each_member's_sign": {"agree": 2, "disagree": 0}, "on_each_pair's_order": {"agree": 1, "disagree": 0}, "mean_difference": -0.13, "mean_absolute_difference_as_percent_of_the_mean_size": 4.2, "mean_absolute_difference_in_changes_between_members_as_percent_of_their_mean_size": 16.3}, "PBEsol against r²SCAN": {"on_each_member's_sign": {"agree": 2, "disagree": 0}, "on_each_pair's_order": {"agree": 1, "disagree": 0}, "mean_difference": 0.055, "mean_absolute_difference_as_percent_of_the_mean_size": 1.8, "mean_absolute_difference_in_changes_between_members_as_percent_of_their_mean_size": 18.4}}}, {"quantity": "Cl 2p3/2 binding energy from the Fermi level, in eV", "methods_and_checks": ["Plane-wave PAW DFT in VASP 6.6.1, as the difference of total energies with and without a core hole, corrected on a surface for the hole's periodic images. Each functional takes the same structure, which r²SCAN+rVV10 in our DFT code relaxed, mostly from a learned potential's proposal. Each element's binding energies are tied to one measured line, so the functionals' agreement on their size shows little, and it's their changes between members that test them. The runs have a frozen core, and on our test molecules r²SCAN's 2p shifts of Al, Si, P and S were on average 6 to 7% larger than all-electron PySCF's, by up to 0.6 eV, and some metals' were off by as large a share or more. A small shift whose initial- and final-state parts nearly cancel can be off by a larger one. A member with unlike atoms of an element gives the sort that its note names. Unless the quantity names an element, that atom can be of another element from one member to the next, as the one that binds comes first. Outside metals each face has its own zero, its vacuum level, so a change of binding energy between faces includes that of their potentials, and spectra wouldn't show it as it stands. Members can differ in their site and coverage, and their own records have the known errors."], "members": [{"member": "Mo(110), with half a layer of O in threefold hollows (2×1)", "note": "2p3/2 of Cl, bonded to 3 Mo of the surface; its sort is unchecked against measurements", "r²SCAN": 198.92, "RPBE": 198.98, "PBEsol": 199.03}, {"member": "Ru(0001), with a quarter layer of O in hcp hollows (2×2)", "note": "2p3/2 of Cl, bonded to 3 Ru of the surface; its sort is unchecked against measurements", "r²SCAN": 198.77, "RPBE": 198.84, "PBEsol": 198.9}], "agreement": {"margin": 0.1, "all methods": {"on_each_member's_sign": {"agree": 2, "disagree": 0}, "on_each_pair's_order": {"agree": 1, "disagree": 0}}, "RPBE against r²SCAN": {"on_each_member's_sign": {"agree": 2, "disagree": 0}, "on_each_pair's_order": {"agree": 1, "disagree": 0}, "mean_difference": 0.065, "mean_absolute_difference_as_percent_of_the_mean_size": 0.0, "mean_absolute_difference_in_changes_between_members_as_percent_of_their_mean_size": 6.7}, "PBEsol against r²SCAN": {"on_each_member's_sign": {"agree": 2, "disagree": 0}, "on_each_pair's_order": {"agree": 1, "disagree": 0}, "mean_difference": 0.12, "mean_absolute_difference_as_percent_of_the_mean_size": 0.1, "mean_absolute_difference_in_changes_between_members_as_percent_of_their_mean_size": 13.3}}}, {"quantity": "shift from free BCl3's Cl bonded to B, in eV", "methods_and_checks": ["Plane-wave PAW DFT in VASP 6.6.1, as the difference of total energies with and without a core hole, corrected on a surface for the hole's periodic images. Each functional takes the same structure, which r²SCAN+rVV10 in our DFT code relaxed, mostly from a learned potential's proposal. Each element's binding energies are tied to one measured line, so the functionals' agreement on their size shows little, and it's their changes between members that test them. The runs have a frozen core, and on our test molecules r²SCAN's 2p shifts of Al, Si, P and S were on average 6 to 7% larger than all-electron PySCF's, by up to 0.6 eV, and some metals' were off by as large a share or more. A small shift whose initial- and final-state parts nearly cancel can be off by a larger one. A member with unlike atoms of an element gives the sort that its note names. Unless the quantity names an element, that atom can be of another element from one member to the next, as the one that binds comes first. Outside metals each face has its own zero, its vacuum level, so a change of binding energy between faces includes that of their potentials, and spectra wouldn't show it as it stands. Members can differ in their site and coverage, and their own records have the known errors."], "members": [{"member": "Mo(110), with half a layer of O in threefold hollows (2×1)", "note": "2p3/2 of Cl, bonded to 3 Mo of the surface; counted from free BCl3's Cl bonded to B; its sort is unchecked against measurements", "r²SCAN": -2.86, "RPBE": -2.9, "PBEsol": -2.68}, {"member": "Ru(0001), with a quarter layer of O in hcp hollows (2×2)", "note": "2p3/2 of Cl, bonded to 3 Ru of the surface; counted from free BCl3's Cl bonded to B; its sort is unchecked against measurements", "r²SCAN": -2.9, "RPBE": -2.92, "PBEsol": -2.66}], "agreement": {"margin": 0.1, "all methods": {"on_each_member's_sign": {"agree": 2, "disagree": 0}, "on_each_pair's_order": {"agree": 0, "disagree": 0, "too_close_to_tell": 1}}, "RPBE against r²SCAN": {"on_each_member's_sign": {"agree": 2, "disagree": 0}, "on_each_pair's_order": {"agree": 0, "disagree": 0, "too_close_to_tell": 1}, "mean_difference": -0.03, "mean_absolute_difference_as_percent_of_the_mean_size": 1.0, "mean_absolute_difference_in_changes_between_members_as_percent_of_their_mean_size": null}, "PBEsol against r²SCAN": {"on_each_member's_sign": {"agree": 2, "disagree": 0}, "on_each_pair's_order": {"agree": 0, "disagree": 0, "too_close_to_tell": 1}, "mean_difference": 0.21, "mean_absolute_difference_as_percent_of_the_mean_size": 7.3, "mean_absolute_difference_in_changes_between_members_as_percent_of_their_mean_size": null}}}, {"quantity": "shift from the substrate's own line, of a surface atom that the species has changed, in eV", "methods_and_checks": ["Plane-wave PAW DFT in VASP 6.6.1, as the difference of total energies with and without a core hole, corrected on a surface for the hole's periodic images. Each functional takes the same structure, which r²SCAN+rVV10 in our DFT code relaxed, mostly from a learned potential's proposal. Each element's binding energies are tied to one measured line, so the functionals' agreement on their size shows little, and it's their changes between members that test them. The runs have a frozen core, and on our test molecules r²SCAN's 2p shifts of Al, Si, P and S were on average 6 to 7% larger than all-electron PySCF's, by up to 0.6 eV, and some metals' were off by as large a share or more. A small shift whose initial- and final-state parts nearly cancel can be off by a larger one. A member with unlike atoms of an element gives the sort that its note names. Unless the quantity names an element, that atom can be of another element from one member to the next, as the one that binds comes first. Outside metals each face has its own zero, its vacuum level, so a change of binding energy between faces includes that of their potentials, and spectra wouldn't show it as it stands. Members can differ in their site and coverage, and their own records have the known errors."], "members": [{"member": "Mo(110), with half a layer of O in threefold hollows (2×1)", "note": "3d5/2 of surface Mo bonded to O and 10 Mo, and to Cl of the species; its sort is unchecked against measurements", "r²SCAN": 0.15, "RPBE": 0.12, "PBEsol": 0.12}, {"member": "Ru(0001), with a quarter layer of O in hcp hollows (2×2)", "note": "3d5/2 of surface Ru bonded to 9 Ru, and to Cl of the species; its sort is unchecked against measurements", "r²SCAN": -0.32, "RPBE": -0.29, "PBEsol": -0.26}], "agreement": {"margin": 0.1, "all methods": {"on_each_member's_sign": {"agree": 2, "disagree": 0}, "on_each_pair's_order": {"agree": 1, "disagree": 0}}, "RPBE against r²SCAN": {"on_each_member's_sign": {"agree": 2, "disagree": 0}, "on_each_pair's_order": {"agree": 1, "disagree": 0}, "mean_difference": 0.0, "mean_absolute_difference_as_percent_of_the_mean_size": 12.8, "mean_absolute_difference_in_changes_between_members_as_percent_of_their_mean_size": 12.8}, "PBEsol against r²SCAN": {"on_each_member's_sign": {"agree": 2, "disagree": 0}, "on_each_pair's_order": {"agree": 1, "disagree": 0}, "mean_difference": 0.015, "mean_absolute_difference_as_percent_of_the_mean_size": 19.1, "mean_absolute_difference_in_changes_between_members_as_percent_of_their_mean_size": 19.1}}}]}